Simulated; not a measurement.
{"formula": "C13H20ClN3O2", "space_group": "P-1", "property": "effective masses", "method": {"name": "r²SCAN+rVV10 without spin–orbit coupling or phonons, as the bare bands' conductivity masses, averaged over each edge's carriers at 300 K", "program": "The DFT code and BoltzTraP2 26.3.1"}, "notes": ["A carrier's mass is the harmonic mean over directions.", "The distance to the next band is the least at one k-point, among the states within 0.1 eV of the edge.", "A density-of-states mass gives the effective density of states at 300 K, and can lie under the conductivity mass where a band isn't parabolic.", "Values are capped at 50 mₑ. A heavier mass is only rough, and the interpolation's noise can make it far too light.", "Coordinates of k are in the reciprocal axes of the conventional cell.", "The remaining notes are on the crystal's structure and ground state.", "In a crystal of molecules, the gap in r²SCAN+rVV10 was typically 35 to 45% narrower than by G₀W₀ in our tests."], "caution": "The crystal's structure or ground state is in some doubt; see the notes after the results.", "structure": {"cell": {"a": 7.329, "b": 8.346, "c": 11.434, "alpha": 89.01, "beta": 83.48, "gamma": 77.98}, "sites": [["C", "2i", -0.0226, 0.0061, 0.2088], ["C", "2i", 0.0428, 0.8721, 0.8777], ["C", "2i", 0.175, 0.0177, 0.716], ["C", "2i", 0.1661, 0.7674, 0.4504], ["C", "2i", 0.1291, 0.1504, 0.0496], ["C", "2i", 0.1774, 0.575, 0.6236], ["C", "2i", 0.2225, 0.7784, 0.888], ["C", "2i", 0.2423, 0.3054, 0.882], ["C", "2i", 0.2872, 0.6351, 0.5169], ["C", "2i", 0.2994, 0.4502, 0.6958], ["C", "2i", 0.3531, 0.9205, 0.7253], ["C", "2i", 0.3771, 0.8019, 0.8132], ["C", "2i", 0.3272, 0.1549, 0.3538], ["H", "2i", 0.0292, 0.6902, 0.0615], ["H", "2i", 0.0564, 0.7188, 0.4147], ["H", "2i", 0.0394, 0.4434, 0.7992], ["H", "2i", 0.0644, 0.5216, 0.5957], ["H", "2i", 0.0998, 0.8712, 0.5082], ["H", "2i", 0.1092, 0.6795, 0.6806], ["H", "2i", 0.1607, 0.1109, 0.6487], ["H", "2i", 0.1147, 0.9293, 0.2148], ["H", "2i", 0.2491, 0.8116, 0.3763], ["H", "2i", 0.247, 0.6839, 0.9542], ["H", "2i", 0.2399, 0.1152, 0.4273], ["H", "2i", 0.3499, 0.5327, 0.4569], ["H", "2i", 0.2705, 0.1414, 0.2712], ["H", "2i", 0.3619, 0.338, 0.6447], ["H", "2i", 0.3341, 0.2833, 0.3653], ["H", "2i", 0.4034, 0.6826, 0.5455], ["H", "2i", 0.4148, 0.5005, 0.7227], ["H", "2i", 0.4533, 0.1624, 0.9542], ["H", "2i", 0.5136, 0.7264, 0.8234], ["H", "2i", 0.5228, 0.3002, 0.8488], ["O", "2i", 0.2861, 0.0751, 0.0677], ["O", "2i", 0.4916, 0.9495, 0.6452], ["N", "2i", 0.1038, 0.2625, 0.9592], ["N", "2i", 0.1827, 0.4104, 0.7993], ["N", "2i", 0.4214, 0.2441, 0.889], ["Cl", "2i", 0.2522, 0.5495, 0.1655]], "relaxed_in": "r²SCAN+rVV10", "starting_structure": "a measured one from the Crystallography Open Database"}, "values": {"electron_mass_mₑ": 9.8, "electron_masses_by_direction_mₑ": {"at 21° from a": 5.6, "at 14° from [1−10]": 8.8, "at 2° from the normal to the ab plane": "over 50"}, "electron_density_of_states_mass_mₑ": 5.9, "effective_density_of_conduction_states_at_300_K_per_cm3": 3.6e+20, "conduction_bottom_at": "zone-boundary point k = (0, 0.5, −0.5)", "distance_to_the_next_conduction_band_eV": 0.34, "hole_mass_mₑ": "over 50", "hole_masses_by_direction_mₑ": {"at 2° from the normal to the ac plane": 36, "at 17° from [10−1]": "over 50", "at 8° from [101]": "over 50"}, "hole_density_of_states_mass_mₑ": 14, "effective_density_of_valence_states_at_300_K_per_cm3": 1.3e+21, "valence_top_at": "zone-boundary point k = (0.5, 0, 0.5)", "distance_to_the_next_valence_band_eV": 0.11}, "ground_state": {"method": "r²SCAN+rVV10", "program": "dft", "energy_above_hull_meV_per_atom": 139, "magnetic_order": "none"}, "notes_on_the_results": {"notes": ["Electrons, whose edge lies at the zone-boundary point k = (0, 0.5, −0.5): 5.58 mₑ at 21° from a, 8.77 at 14° from [1−10] and 76 at 2° from the normal to the ab plane, with a harmonic mean of 9.79. Their density-of-states mass, with all bands and valleys, is 5.89 mₑ. At the edge's own wavevector, the next band lies 0.43 eV higher. Among the states within 0.1 eV of the edge, that vertical distance falls to about 0.34 eV.", "Holes, whose edge lies at the zone-boundary point k = (0.5, 0, 0.5): 36.4 mₑ at 2° from the normal to the ac plane, 66 at 17° from [10−1] and 160 at 8° from [101], with a harmonic mean of 61. Their density-of-states mass, with all bands and valleys, is 14.0 mₑ. At the edge's own wavevector, the next band lies 0.24 eV lower. Among the states within 0.1 eV of the edge, that vertical distance falls to about 0.11 eV.", "The remaining notes are on the crystal's structure and ground state.", "The crystal's relaxation moved far from the starting structure.", "Its volume ends 8% smaller and its cell's c ends 7% shorter than in the measured structure from which it began. The calculation leaves out thermal and zero-point expansion."], "on_the_method": {"known_error": "We have no test on crystals of molecules or on bands as narrow as its electrons' and holes', whose masses depend strongly on the functional, and whose real carriers often hop as small polarons."}}, "run_times": {"this_property": ["r²SCAN+rVV10 single point with band energies, 5 runs (78 atoms, 18 k-points): from 21 s (bands at 1 k-point) to 1.9 min (bands at 320 k-points) on 16 vCPUs (Intel Xeon), summing to 4.9 min.", "BoltzTraP2, band interpolation and Boltzmann transport (78 atoms, 5 bands, 219 irreducible k-points): 2 s on 4 vCPUs (AMD EPYC).", "Together these used 79 vCPU-minutes."]}}